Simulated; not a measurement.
{"formula": "ScZrRhPd", "space_group": "F-43m", "property": "plasma frequency and Fermi velocity", "method": {"name": "r²SCAN", "program": "The DFT code and BoltzTraP2 26.3.1", "known_error": "In our tests on 28 metals, its plasma frequencies missed the measured ones by 13% in the median and were mostly too high, most of all in the magnets Fe and FeSn, at 1.7 and 2.6 times the measured."}, "notes": ["BoltzTraP2 interpolated the bands from 104 irreducible k-points. The sums over the Fermi surface are at 300 K, without spin–orbit coupling. The plasma frequency is Drude's, unscreened. All electrons are taken to have one mean free path λ, which isn't calculated. Correlations that make electrons heavier are left out."], "values": {"plasma_frequency_eV": 5.46, "rms_fermi_velocity_1e5_m_per_s": 5.13, "resistivity_times_mean_free_path_1e-16_ohm_m2": 8.73}, "structure": {"cell": {"a": 6.569}, "sites": [["Sc", "4a", 0, 0, 0], ["Zr", "4b", 0.5, 0.5, 0.5], ["Rh", "4c", 0.25, 0.25, 0.25], ["Pd", "4d", 0.75, 0.75, 0.75]], "relaxed_in": "r²SCAN", "starting_structure": "a calculated one from the Alexandria database"}, "ground_state": {"method": "r²SCAN", "program": "dft", "energy_above_hull_meV_per_atom": 58, "magnetic_order": "none"}, "notes_on_the_results": {"notes": ["On their own k-mesh, these sums have 0.77 states per eV and atom at the Fermi level."]}, "run_times": {"this_property": ["r²SCAN single point with band energies, 3 runs (4 atoms, 9×9×9 k-mesh): from 7 s (bands at 45 k-points) to 19 s (bands at 320 k-points) on 4 vCPUs (AMD EPYC), summing to 35 s.", "BoltzTraP2, band interpolation and Boltzmann transport, 2 runs (4 atoms, 3 bands): 8 s (45 irreducible k-points) and 8 s (104 irreducible k-points) on 4 vCPUs (AMD EPYC).", "Together these used 3.4 vCPU-minutes."]}}